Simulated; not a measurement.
{"formula": "SrAg4Bi", "space_group": "F-43m", "property": "plasma frequency and Fermi velocity", "method": {"name": "r²SCAN", "program": "The DFT code and BoltzTraP2 26.3.1", "known_error": "In our tests on 28 metals, its plasma frequencies missed the measured ones by 13% in the median and were mostly too high, most of all in the magnets Fe and FeSn, at 1.7 and 2.6 times the measured."}, "notes": ["BoltzTraP2 interpolated the bands from 72 irreducible k-points. The sums over the Fermi surface are at 300 K, without spin–orbit coupling. The plasma frequency is Drude's, unscreened. All electrons are taken to have one mean free path λ, which isn't calculated. Correlations that make electrons heavier are left out."], "values": {"plasma_frequency_eV": 3.85, "rms_fermi_velocity_1e5_m_per_s": 6.49, "resistivity_times_mean_free_path_1e-16_ohm_m2": 21.9}, "structure": {"cell": {"a": 8.135}, "sites": [["Sr", "4a", 0, 0, 0], ["Ag", "16e", 0.6255, 0.6255, 0.6255], ["Bi", "4c", 0.25, 0.25, 0.25]], "relaxed_in": "r²SCAN", "starting_structure": "a calculated one from the Alexandria database"}, "ground_state": {"method": "r²SCAN", "program": "dft", "energy_above_hull_meV_per_atom": 111, "magnetic_order": "none"}, "notes_on_the_results": {"notes": ["On their own k-mesh, these sums have 0.30 states per eV and atom at the Fermi level.", "The remaining notes are on the crystal's structure and ground state.", "Spin–orbit coupling takes the ground state's density of states at the Fermi level from 0.30 to 0.40 per eV per atom."]}, "run_times": {"this_property": ["r²SCAN single point with band energies, 2 runs (6 atoms, 7×7×7 k-mesh): 8 s (bands at 72 k-points) and 9 s (bands at 29 k-points) on 4 vCPUs.", "r²SCAN single point with band energies (6 atoms, 7×7×7 k-mesh, bands at 320 k-points): 12 s on 16 vCPUs (AMD EPYC).", "BoltzTraP2, band interpolation and Boltzmann transport, 2 runs (6 atoms, 1 band): 4 s (29 irreducible k-points) and 4 s (72 irreducible k-points) on 4 vCPUs (AMD EPYC).", "Together these used 4.9 vCPU-minutes."]}}